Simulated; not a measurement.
{"formula": "ScCu4Al", "space_group": "F-43m", "property": "optical response and colour of a metal", "method": {"name": "r²SCAN", "program": "dft", "known_error": "In our tests on 21 metals, its reflectance near 633 nm missed the measured one by 4 percentage points in the median, but by 19 to 28 in copper, TiN and AuAl₂, and in an earlier test by 38 in VN."}, "notes": ["The spectrum is that of independent particles, without local fields or spin–orbit coupling. The free electrons' damping isn't calculated, but taken as 0.1 eV. The transitions between bands are smeared by 0.1 eV, and their lifetimes, which would smooth peaks and dips, are left out.", "A reflectance is a flat surface's at normal incidence, and the colour is that of its mirror reflection in daylight. They and ε are means over polarisations. The film is free-standing and has that mean ε, and the sunlight is AM1.5G. The sphere is far smaller than the wavelength, and a value for a range is a mean over photon energy.", "r²SCAN puts the filled d bands of Cu too high, so any transitions from them begin too low, in a true metal by some tenths of an eV.", "The lowest plasmon is taken as the first energy at which ε₁ rises through zero with an ε₂ under 2, or under 5 if that zero is sharp. The strongest peak of energy loss can lie far higher. Over 8 eV ε₁ often grazes zero, so the plasmon can be many eV wide, and another zero could have counted. Its energy hasn't been tested against measurement."], "values": {"unscreened_plasma_energy_of_free_electrons_eV": 1.86, "lowest_plasmon_eV": 14.13, "interband_onset_eV": 0.45, "reflectance_percent": {"450 nm": 58, "550 nm": 69, "633 nm": 75, "650 nm": 75}, "permittivity_at_633_nm": {"ε1": -22, "ε2": 25}, "interband_ε2": {"0.5 eV": 2.4, "0.75 eV": 31, "1 eV": 55, "1.25 eV": 105, "1.5 eV": 74, "2 eV": 23, "3 eV": 12, "5 eV": 9.3}, "plasmonic_quality_−ε1/ε2_at_633_nm": 0.85, "colour_CIELAB": {"L*": 87, "a*": 1, "b*": 8, "C*": 8}, "sunlight_absorbed_by_an_opaque_piece_percent": 31, "daylight_through_a_10_nm_film_percent": 20, "absorption_of_a_small_sphere_in_water_um2_per_um3": {"400 to 700 nm": 15, "700 to 1350 nm": 1.7}, "mean_interband_ε2_from_800_to_2500_nm": 59}, "structure": {"cell": {"a": 6.893}, "sites": [["Sc", "4a", 0, 0, 0], ["Cu", "16e", 0.6247, 0.6247, 0.6247], ["Al", "4c", 0.25, 0.25, 0.25]], "relaxed_in": "r²SCAN", "starting_structure": "a calculated one from the Alexandria database"}, "ground_state": {"method": "r²SCAN", "program": "dft", "energy_above_hull_meV_per_atom": 0, "magnetic_order": "none"}, "notes_on_the_results": {"notes": ["The mean ε₁ first rises through zero at 0.23 eV, but with an ε₂ of 24 that is too damped to count as a plasmon. The lowest zero that is sharp, or has little loss, is the plasmon at 14.13 eV.", "Up to 8 eV, the mean ε₂ of the transitions between bands has local peaks of 105 at 1.3 eV and 9.5 at 5.1 eV. It first reaches 1 at 0.45 eV. A clear window, in which it stays under 1 just above the plasmon, is looked for only where the plasmon lies under 5 eV.", "Between 0.5 and 5 eV, a small sphere of it in water absorbs with its most prominent peak at 3.80 eV, where its cross-section for each volume is 56 μm² per μm³ and ε is −2.6 + 7.1i. The sphere's plasmon needs ε₁ near −3.5 and a small ε₂."]}, "run_times": {"this_property": ["r²SCAN single point with independent-particle optics (6 atoms, 9×9×9 k-mesh, 32 empty bands, k·p interpolation between the k-points): 3.1 min on 4 vCPUs (AMD EPYC)."]}}